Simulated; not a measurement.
{"formula": "Rb2H2P2O6·2H2O", "space_group": "P2_1/c", "property": "band gap", "method": {"name": "HSE06, without phonons or spin–orbit coupling, but for the values that name the coupling", "program": "dft"}, "notes": ["Coordinates of k are in the reciprocal axes of the conventional cell."], "values": {"band_gap_eV": 6.68, "gap_type": "direct", "valence_top_at": "Γ", "conduction_bottom_at": "Γ", "least_direct_gap_eV": 6.68, "band_gap_with_spin_orbit_eV": 6.68}, "structure": {"cell": {"a": 14.807, "b": 9.102, "c": 6.838, "beta": 98.93}, "sites": [["Rb", "4e", 0.1331, 0.1545, 0.1161], ["Rb", "4e", 0.3192, 0.6155, 0.9111], ["H", "4e", 0.0754, 0.6856, 0.7917], ["H", "4e", 0.2056, 0.5568, 0.373], ["H", "4e", 0.3086, 0.5377, 0.4305], ["H", "4e", 0.3272, 0.1744, 0.5751], ["H", "4e", 0.3257, 0.2145, 0.9041], ["H", "4e", 0.4961, 0.1639, 0.3048], ["P", "4e", 0.0582, 0.5672, 0.0652], ["P", "4e", 0.4887, 0.0489, 0.8517], ["O", "4e", 0.0196, 0.7043, 0.1471], ["O", "4e", 0.1087, 0.6074, 0.8819], ["O", "4e", 0.1224, 0.0266, 0.7052], ["O", "4e", 0.2566, 0.5859, 0.4754], ["O", "4e", 0.2881, 0.2126, 0.4582], ["O", "4e", 0.3863, 0.0622, 0.7855], ["O", "4e", 0.4567, 0.6895, 0.6455], ["O", "4e", 0.4658, 0.0635, 0.2798]], "relaxed_in": "r²SCAN", "starting_structure": "a calculated one from the Materials Project"}, "ground_state": {"method": "r²SCAN", "program": "dft", "energy_above_hull_meV_per_atom": 56, "band_gap_eV": 5.75, "magnetic_order": "none"}, "notes_on_the_results": {"notes": ["The valence bands are as high at the zone-boundary point k = (0.5, 0, 0), to within 0.01 eV.", "Spin–orbit coupling doesn't change the gap in r²SCAN on this structure, and so is taken not to change HSE06's."], "on_the_method": {"known_error": "In our tests on 19 crystals other than halides to which it gave over 6 eV, HSE06 missed the measured gap, mostly an edge of absorption, by 0.65 eV on average, and was usually too narrow."}}, "run_times": {"this_property": ["HSE06 single point with band energies (72 atoms, 6 k-points, bands at 7 k-points): 43 s on 32 vCPUs (AMD EPYC).", "r²SCAN+SOC single point with band energies (72 atoms, 12 k-points, with a search for the band edges over many further k-points): 51 s on 16 vCPUs (AMD EPYC).", "Together these used 37 vCPU-minutes.", "Of these, the runs added for a study of the band edges with spin–orbit coupling (methods run: r²SCAN+SOC) used 14 vCPU-minutes.", "A calculation may also rest on runs that weren't added for it."]}}